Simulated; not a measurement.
{"formula": "Ca2MgPt2Al3", "space_group": "Cm", "property": "optical response and colour of a metal", "method": {"name": "r²SCAN", "program": "dft", "known_error": "In our tests on 21 metals, its reflectance near 633 nm missed the measured one by 4 percentage points in the median, but by 19 to 28 in copper, TiN and AuAl₂, and in an earlier test by 38 in VN."}, "notes": ["The spectrum is that of independent particles, without local fields or spin–orbit coupling. The free electrons' damping isn't calculated, but taken as 0.1 eV. The transitions between bands are smeared by 0.1 eV, and their lifetimes, which would smooth peaks and dips, are left out.", "A reflectance is a flat surface's at normal incidence, and the colour is that of its mirror reflection in daylight. They and ε are means over polarisations. The film is free-standing and has that mean ε, and the sunlight is AM1.5G. The sphere is far smaller than the wavelength, and a value for a range is a mean over photon energy.", "The lowest plasmon is taken as the first energy at which ε₁ rises through zero with an ε₂ under 2, or under 5 if that zero is sharp. The strongest peak of energy loss can lie far higher. Over 8 eV ε₁ often grazes zero, so the plasmon can be many eV wide, and another zero could have counted. Its energy hasn't been tested against measurement."], "structure": {"cell": {"a": 10.479, "b": 4.248, "c": 7.394, "beta": 89.81}, "sites": [["Ca", "2a", 0, 0, 0], ["Ca", "2a", 0.117, 0, 0.5163], ["Mg", "2a", 0.4027, 0, 0.3184], ["Pt", "2a", 0.2722, 0, 0.0086], ["Pt", "2a", 0.8353, 0, 0.5256], ["Al", "2a", 0.389, 0, 0.7083], ["Al", "2a", 0.7215, 0, 0.8278], ["Al", "2a", 0.7265, 0, 0.2072]], "relaxed_in": "r²SCAN", "starting_structure": "a calculated one from the Open Quantum Materials Database"}, "values": {"unscreened_plasma_energy_of_free_electrons_eV": 4.19, "least_unscreened_plasma_energy_over_polarisations_eV": 3.1, "polarisation_of_plasmon_and_onset": "in the direction in which the crystal conducts best", "lowest_plasmon_eV": 13.37, "interband_onset_eV": null, "reflectance_percent": {"450 nm": 46, "550 nm": 48, "633 nm": 61, "650 nm": 63}, "permittivity_at_633_nm": {"ε1": -7.2, "ε2": 9.6}, "interband_ε2": {"0.5 eV": 81, "0.75 eV": 39, "1 eV": 29, "1.25 eV": 23, "1.5 eV": 21, "2 eV": 8.9, "3 eV": 9.6, "5 eV": 4.4}, "plasmonic_quality_−ε1/ε2_at_633_nm": 0.76, "colour_CIELAB": {"L*": 76, "a*": 8, "b*": 5, "C*": 9}, "sunlight_absorbed_by_an_opaque_piece_percent": 38, "daylight_through_a_10_nm_film_percent": 41, "width_of_hyperbolic_range_eV": 0.0, "absorption_of_a_small_sphere_in_water_um2_per_um3": {"400 to 700 nm": 24, "700 to 1350 nm": 5.6}, "mean_interband_ε2_from_800_to_2500_nm": 34}, "ground_state": {"method": "r²SCAN", "program": "dft", "energy_above_hull_meV_per_atom": 7, "magnetic_order": "none"}, "notes_on_the_results": {"notes": ["The free electrons' plasma energy is 4.19 eV (4.9 along b, 4.4 at 5° from c and 3.1 nearly perpendicular to the bc plane). The plasmon is given for light polarised in the direction in which the crystal conducts best. That polarisation's ε₁ first rises through zero at 5.26 eV, but with an ε₂ of 4.8 that is too damped to count as a plasmon. With such a loss a zero counts only if its width is under a fifth of its energy, and this one's width is 5.14 eV. The lowest zero that is sharp, or has little loss, is the plasmon at 13.37 eV.", "For light polarised in the direction in which the crystal conducts best, the ε₂ of the transitions between bands is already over 1 at 0.3 eV, the lowest energy that is looked at, so no onset is given. A clear window, in which it stays under 1 just above the plasmon, is looked for only where the plasmon lies under 5 eV.", "At 633 nm, by axis, ε is −12 + 11i along b, −9.0 + 8.0i at 12° from c and −0.77 + 9.9i at 12° from a. Depending on the polarisation, the reflectance runs from 44 to 71%, a contrast of 27 points.", "The absorption of a small sphere of it in water has no strong, clear peak between 0.5 and 5 eV, but rises to 92 μm² per μm³ by 5 eV. The sphere's plasmon needs ε₁ near −3.5 and a small ε₂.", "From 5.27 eV to 6.88 eV, ε₁ is negative for one polarisation and positive for another, and that is the widest of several such stretches. But to count as hyperbolic it has to be larger in size than ε₂ in both, and no such range is 0.05 eV wide. Within that stretch it comes nearest at 5.80 eV, where ε is −1.0 + 3.6i along c and 1.1 + 3.8i perpendicular to the bc plane."]}, "run_times": {"this_property": ["r²SCAN single point with independent-particle optics (8 atoms, 360 k-points, 107 bands, k·p interpolation between the k-points): 3.2 min on 4 vCPUs (AMD EPYC)."]}}